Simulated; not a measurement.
{"property": "adsorption energy", "adsorbate": "HCl", "adsorbate_name": "hydrogen chloride", "adsorbate_formula": "HCl", "surface": "bare monoclinic ZrO₂(-111)", "series": ["Adsorption of the hydrides of Si, P, S and Cl on bare monoclinic ZrO₂(-111), changing the element", "Adsorption of the hydrogen halides on bare monoclinic ZrO₂(-111), changing the halogen", "Adsorption of chlorinating gases on bare monoclinic ZrO₂(-111), changing the gas", "Adsorption of HCl on bare oxides, changing the oxide", "Adsorption of HCl on monoclinic ZrO₂(-111), changing how the surface is ended"], "definition": "The energy of the slab with one adsorbate, less those of the relaxed clean slab and the free adsorbate, so that a negative one means binding. It has no zero-point, thermal or spin–orbit term.", "method": "Plane-wave PAW DFT, with a dipole correction and Gaussian smearing of 0.01 eV, extrapolated to none. r²SCAN+rVV10 relaxed the slabs at a cutoff of 570 eV with the Γ point. rev-vdW-DF2, RPBE-D3, HSE06-D3 and ωB97M-V are self-consistent single points on those structures, at 510 eV (570 for ωB97M-V). D3 is the dftd3 library's, with zero damping for RPBE and Becke–Johnson damping for HSE06. The free adsorbate is in a box, at Γ. The DFT code's cutoffs are the middle of a smooth edge, and its single points have its search for lower electronic states. The slab's runs have no spin, and that with the adsorbate was tested for a magnetic state.", "slab": "The slab was cut from the bulk crystal, with 3 trilayers, of which the lowest is held. Its back is bare and relaxed. Its cell has 72 O and 36 Zr, and one adsorbate on one side, which is 0.75 per nm².", "search": "The learned potential PET-MAD with D3 proposed poses from 80 starts and 24 further moves, and a second search proposed other sites for a product. DFT took a few steps in 17 trials, and went on to relax 11. The search was for the whole molecule, and didn't look for its reactions, whose products may lie much lower. Starts were put in contact, so a barrier may lie between the gas and a structure here.", "known_errors": "Against 25 measured energies of small molecules on bare MgO, TiO₂ and ZnO, r²SCAN+rVV10 passed our check. It missed them by 0.12 eV on average (20% of their mean), always binding too strongly, and changes between like cases by 0.08 eV (23%). The other methods' errors in the energies were 9% in rev-vdW-DF2, 17% in RPBE-D3, 24% in HSE06-D3 and 19% in ωB97M-V. None of those adsorbates split or took the slab's atoms, so this case counts as unchecked. In 76 adsorptions of molecules on silicon and, less often, its oxide and nitride, mostly weak ones, the mean differences from our values corrected to CCSD(T) were 8% (0.05 eV) for r²SCAN+rVV10, 10% for rev-vdW-DF2, 12% for ωB97M-V, 15% for RPBE-D3 and 17% for HSE06-D3. In 70 random cases, two searches that were at least as thorough as this one differed by over 0.05 eV in five (by up to 1.2 eV, or about 50%), and in a sixth only one of them found a minimum with the molecule whole. So a lower structure is missed in a few per cent or more. In 25 cases, 1.3 to 2 times the area moved the energy by 0.02 eV on average (1%), and 0.19 at most. In 27 cases on nine crystalline faces, a slab half as thick again moved it by 0.01 eV on average (1%) and 0.08 at most, but on rutile TiO₂(110) the thickness moved it by up to 0.3 eV (12%).", "outcome": "No start stayed whole when DFT relaxed it, even one that began with no bond to the surface, so there is no value for the whole adsorbate. The rest is for the lowest product of those starts or of the same at other sites, which needn't be the lowest that there is.", "energy_of_that_product_eV": {"r²SCAN+rVV10": -2.15, "rev-vdW-DF2": -1.86, "RPBE-D3": -1.69, "HSE06-D3": -2.18, "ωB97M-V": -2.23}, "agreement": "The 5 functionals agree on the sign. They span 0.54 eV, or 25% of r²SCAN+rVV10's value.", "in_r²SCAN+rVV10": {"geometry": {"about": "A bond here is a distance within 0.4 Å of the sum of two covalent radii, or 0.3 Å with H.", "binding": "It is split into Cl (bonded to the surface's Zr) and H (bonded to the surface's O). Within the adsorbate 1 Cl–H bond opened.", "bonds_to_the_surface": {"adsorbate Cl to surface Zr (which had bonds to 6 O)": {"ang": [2.59], "bond_index_ICOBI": [0.53]}, "adsorbate H to surface O (which had bonds to 2 Zr)": {"ang": [0.96], "bond_index_ICOBI": [0.78]}}, "height_of_its_lowest_Cl_over_the_outermost_O_ang": 0.9, "largest_move_in_the_slab_but_for_H_ang": {"O": 0.4}, "shortest_distance_to_its_periodic_images_ang": 9.47}, "rVV10's_term_within_the_whole_eV": -0.22, "bader_charges_e": {"net_on_the_adsorbate's_atoms": -0.14, "at_its_closest_bonds_before_and_after": {"adsorbate Cl": [-0.29, -0.73], "surface Zr (which had bonds to 6 O)": [2.65, 2.65], "adsorbate H": [0.29, 0.6], "surface O (which had bonds to 2 Zr)": [-1.21, -1.29]}}, "dipole_of_the_free_adsorbate_debye": 1.12, "shift_of_the_vacuum_level_on_adsorption_eV": 0.1, "other_relaxed_structures": [{"binding": "It is split into Cl (bonded to the surface's Zr) and H (bonded to the surface's O). Within the adsorbate 1 Cl–H bond opened.", "energy_from_the_same_zero_eV": -1.91}], "structure": {"about": "In Å, from the slab's nearest atom, with z along the outward normal.", "cell_ang": [[11.97, 0.0, 0.0], [-4.981, 11.115, 0.0], [0.0, 0.0, 26.0]], "adsorbate": ["Cl 1.40 -2.97 0.84", "H -0.08 -0.65 0.71"], "nearest_atoms_of_the_slab": ["O 0.00 0.00 0.00", "Zr 1.04 -4.20 -1.41", "Zr 1.18 -0.84 -1.63", "Zr -1.62 0.99 -1.06", "O -0.21 -2.35 -1.60", "O 3.06 -4.73 -0.80", "O -2.74 -0.89 -0.62", "O 3.00 -0.80 -0.61", "O 2.25 -2.65 -2.24", "Zr 4.11 -2.77 -0.93", "O -0.91 -4.71 -1.01", "O -0.55 0.29 -2.57", "O -0.21 2.59 -0.96", "Zr -2.16 -2.99 -1.30"]}}, "orbital_levels_from_the_vacuum_eV": {"about": "A thin slab's edges differ from a thick crystal's, and may be those of either face. An empty level within 1.2 eV of the vacuum is left out.", "r²SCAN+rVV10": {"clean_slab_over_the_whole_zone": {"highest_filled": -6.85, "lowest_empty": -2.74}, "free_adsorbate": {"highest_filled": -8.34}, "with_the_adsorbate_on_the_mesh": {"highest_filled": -6.99, "lowest_empty": -2.83, "shares_of_those_on_the_adsorbate": [0.0, 0.0]}}, "HSE06": {"clean_slab_over_the_whole_zone": {"highest_filled": -7.54, "lowest_empty": -2.34}, "free_adsorbate": {"highest_filled": -9.09}, "with_the_adsorbate_on_the_mesh": {"highest_filled": -7.67, "lowest_empty": -2.43, "shares_of_those_on_the_adsorbate": [0.06, 0.0]}}}, "runs_below": "They are those on the slab with its adsorbate, and any that ran out of memory. The references' had like inputs, and are left out with their warnings. The first steps were stopped after six on purpose, which the DFT code can call a failure.", "run_times": ["search for poses with the learned potential PET-MAD-S 1.6.0 and D3 (110 atoms): 1,339 s on 16 vCPUs (AMD EPYC).", "r²SCAN+rVV10 first steps from several poses in the DFT code, 5 runs (110 atoms): 189 to 305 s each on 8 vCPUs (AMD EPYC).", "r²SCAN+rVV10 relaxation, 11 runs (110 atoms): 88 to 396 s each on 8 vCPUs (AMD EPYC).", "relaxations with a learned potential, and not DFT (110 atoms): 37 s on one shared H100.", "r²SCAN+rVV10 single point, 2 runs (110 atoms): 217 to 295 s each on 8 vCPUs (AMD EPYC).", "rev-vdW-DF2 and RPBE single points (110 atoms): 83 s on 8 vCPUs (Intel Xeon).", "HSE06 single point (110 atoms): 18 s on one H200.", "ωB97M-V single point (110 atoms): 34 s on one H200."]}